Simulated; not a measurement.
{"title": "GeH₄(g) + Cl* → GeH₃* + HCl(g), at a surface Sn atom next to Ge on Cl-covered Ge(001)-2×1", "sort": "exchange with a surface group", "process": "epitaxy on Ge from the vapour, or its doping, pretreatment or contamination", "equation": "GeH₄(g) + Cl* → GeH₃* + HCl(g)", "surface": "Cl-covered Ge(001)-2×1: rows of dimers, eight to a cell. Each dangling bond bears Cl. The site is the two atoms of one dimer (Sn and Ge), which each bear Cl. The step takes place at the first of those two atoms. In the equation, * marks a group on the surface.", "molecules": ["germane"], "series": [{"series": "exchange with a surface group, as the reaction changes (crystal: Ge; face: (001)-2×1; cover of the other sites: Cl; at a surface Sn atom next to Ge)", "what_changes": "the reaction", "here": "GeH₄(g) + Cl* → GeH₃* + HCl(g)"}, {"series": "exchange with a surface group, as the site's atoms change (reaction: GeH₄(g) + Cl* → GeH₃* + HCl(g); crystal: Ge; face: (001)-2×1; cover of the other sites: Cl)", "what_changes": "the site's atoms", "here": "at a surface Sn atom next to Ge"}], "method": {"slab": "The slab has 7 atomic layers, and was built at the bulk's r²SCAN+rVV10 lattice constants. Its lowest two layers are held, as is the underside's ending of H. The top's reconstruction and cover were chosen, and weren't tested against others. For this record DFT relaxed all but the 64 held atoms of the slab's 160 (SnGe₁₁₁H₃₂Cl₁₆), in a periodic cell of 16.00 by 16.00 Å at 90° (2.56 nm²) that is 27.5 Å high.", "dft": "Plane-wave PAW DFT in our DFT code, with a cutoff of 510 eV (around which the plane waves fade out), the single k-point (0.25, 0.25), Gaussian smearing of 0.02 eV and a dipole correction. Each gas is one molecule in a box, at the same cutoff. Structures were converged on r²SCAN+rVV10's own forces, to 0.03 eV/Å unless a doubt says otherwise, by our optimiser, in which a learned potential only chooses the next point. Each energy is then a single point with a search for lower electronic states, magnetic ones included. The values in HSE06-D3(BJ), rev-vdW-DF2, RPBE and ωB97M-V are such single points on r²SCAN+rVV10's structures, and not those methods' own minima or saddles. RPBE has no dispersion term, so can put a state that dispersion binds, as it does a large adsorbed molecule, far too high.", "search": "Paths were searched with the potential PET-MAD (PET-MAD-S 1.6, learned from r²SCAN without spin), with D3(BJ) added. From 1 choice of reacting atoms it relaxed 112 poses with the bonds half made, tried to climb from 16 of them to saddles, and drove the bonds from 10 other starts, and found 26 paths, repeats included. 2 of the lowest paths were then tried in DFT. The record gives one that runs downhill from the gas if there is one, and otherwise the lowest, preferring those without side reactions. Each saddle has a negative curvature in DFT, and was followed down on both sides. A lower path, or another reaction altogether, may exist. Any barrier between the gas and the path's start wasn't searched for in DFT.", "clusters": "A value “on a cluster” is the slab's in ωB97M-V, plus the named method's less ωB97M-V's on H13ClGe4Sn, which is cut from each structure around the reacting atoms, with H on its 9 cut bonds. A gas is its own cluster. Those runs are our DFT code's, all-electron and scalar-relativistic, with the functionals in x2c-TZVPPall with added diffuse functions, and with no counterpoise correction. CCSD(T) is on restricted Hartree–Fock orbitals, with a frozen core and frozen natural orbitals, in x2c-TZVPPall, and MP2 adds the step to x2c-QZVPPall with diffuse functions, without extrapolating. Whatever the cluster leaves out, such as most of a molecule's binding by dispersion, stays the hybrid's. As a test of the cut, the change from r²SCAN+rVV10 to ωB97M-V in the barrier differs by 0.05 eV between cluster and slab, or 4% of that value.", "zero_point_terms": "They are harmonic, from the vibrations of 10 atoms at and around the reacting bonds, with all the others held. Each is for r²SCAN+rVV10's own states, and needn't suit a method whose value is between others.", "warnings": "The optimiser's points go through the program's interface for dynamics, which can warn of a trajectory's energy whenever the search jumps to an unrelated structure. A real change of electronic state at a given structure shows against its single point, and is then listed as a doubt."}, "known_errors": ["This sort of step hasn't been checked against measurements. Where 17 of our saddles' energies from the gas were set against experiments, mostly for small molecules on silicon and metals, r²SCAN+rVV10 was off by 0.38 eV on average (70% of their mean size), and too low in 16. On the same structures the error was 0.30 eV (55%) in rev-vdW-DF2, 0.28 eV (51%) in RPBE.", "In 94 random steps of this kind, a second search with two to four times the tries found a path more than 0.1 eV lower, or one with no barrier, in 6, where barriers averaged 1.0 eV. Six slower ones hadn't ended, and neither search can find a mechanism that wasn't among its routes.", "On our structures, mostly of non-metals, VASP's single points repeated 133 of r²SCAN+rVV10's barriers to 0.008 eV on average (1% of their mean size), and 159 reaction energies to 0.012 eV (1%). A finer k-mesh moved such values by under 0.01 eV on average (under 1%), and by 0.17 eV at most.", "Energies are electronic ones, extrapolated to no smearing, with no zero-point, thermal or entropy terms and no spin–orbit coupling. They hold for this slab and coverage, and the slab's size wasn't varied for this case."], "reacting_bonds": {"site_and_mechanism": "the two bonds swap partners", "bonds_to_form": ["Ge161–Sn11", "H162–Cl159"], "bonds_to_break": ["Ge161–H162", "Sn11–Cl159"]}, "outcome": "One saddle was found on the path.", "values": [{"quantity": "barrier", "definition": "The energy of the saddle less that of the path's start.", "eV": {"r²SCAN+rVV10": 1.48, "CCSD(T) on a cluster": 1.69, "HSE06-D3(BJ)": 1.49, "rev-vdW-DF2": 1.33, "RPBE": 1.74, "ωB97M-V": 1.69}, "agreement": "The slab's 4 methods with dispersion span 0.36 eV, or 24% of r²SCAN+rVV10's value.", "zero_point_term_to_add_eV": {"r²SCAN+rVV10": -0.09}}, {"quantity": "saddle's energy from the gas", "definition": "The energy of the saddle less that of the reactants apart. It's negative where the saddle lies below the gas's level.", "eV": {"r²SCAN+rVV10": 1.31, "CCSD(T) on a cluster": 1.48, "HSE06-D3(BJ)": 1.26, "rev-vdW-DF2": 1.2, "RPBE": 2.07, "ωB97M-V": 1.45}, "agreement": "The slab's 4 methods with dispersion agree on the sign, and span 0.25 eV, or 19% of r²SCAN+rVV10's value. RPBE, without dispersion, has the same sign as r²SCAN+rVV10.", "zero_point_term_to_add_eV": {"r²SCAN+rVV10": -0.05}}, {"quantity": "reverse barrier", "definition": "The energy of the saddle less that of the path's end.", "eV": {"r²SCAN+rVV10": 1.39, "CCSD(T) on a cluster": 1.67, "HSE06-D3(BJ)": 1.46, "rev-vdW-DF2": 1.26, "RPBE": 1.33, "ωB97M-V": 1.63}, "agreement": "The slab's 4 methods with dispersion span 0.37 eV, or 27% of r²SCAN+rVV10's value.", "zero_point_term_to_add_eV": {"r²SCAN+rVV10": -0.09}}, {"quantity": "largest rise", "definition": "Each method's own largest rise from one state to a later one, between the reactants and the products, among the states that it calculated. In r²SCAN+rVV10 it's from the path's start to the saddle.", "eV": {"r²SCAN+rVV10": 1.48, "CCSD(T) on a cluster": 1.69, "HSE06-D3(BJ)": 1.49, "rev-vdW-DF2": 1.33, "RPBE": 2.07, "ωB97M-V": 1.69}, "agreement": "The slab's 4 methods with dispersion span 0.36 eV, or 24% of r²SCAN+rVV10's value.", "zero_point_term_to_add_eV": {"r²SCAN+rVV10": -0.09}}, {"quantity": "adsorption energy", "definition": "The energy of the path's start less that of the reactants apart. It's negative where the gas binds, before it reacts. Only places near the reacting sites were searched.", "eV": {"r²SCAN+rVV10": -0.17, "CCSD(T) on a cluster": -0.22, "HSE06-D3(BJ)": -0.23, "rev-vdW-DF2": -0.13, "RPBE": 0.33, "ωB97M-V": -0.24}, "agreement": "The slab's 4 methods with dispersion agree on the sign, and span 0.11 eV, or 65% of r²SCAN+rVV10's value. RPBE, without dispersion, has the opposite sign to r²SCAN+rVV10.", "zero_point_term_to_add_eV": {"r²SCAN+rVV10": 0.04}}, {"quantity": "reaction energy", "definition": "The energy of the products apart less that of the reactants apart. It's negative where the step releases energy. The surface after was relaxed from this path's end, and may not be in its lowest form.", "eV": {"r²SCAN+rVV10": 0.05, "CCSD(T) on a cluster": -0.09, "HSE06-D3(BJ)": -0.1, "rev-vdW-DF2": -0.01, "RPBE": 0.1, "ωB97M-V": -0.05}, "agreement": "The slab's 4 methods with dispersion disagree on the sign, and span 0.15 eV. RPBE, without dispersion, has the same sign as r²SCAN+rVV10. CCSD(T) on a cluster has the opposite sign to r²SCAN+rVV10.", "zero_point_term_to_add_eV": {"r²SCAN+rVV10": -0.02}}, {"quantity": "reaction energy before anything leaves", "definition": "The energy of the path's end less that of the reactants apart.", "eV": {"r²SCAN+rVV10": -0.08, "CCSD(T) on a cluster": -0.2, "HSE06-D3(BJ)": -0.2, "rev-vdW-DF2": -0.06, "RPBE": 0.74, "ωB97M-V": -0.18}, "agreement": "The slab's 4 methods with dispersion agree on the sign, and span 0.14 eV. RPBE, without dispersion, has the opposite sign to r²SCAN+rVV10.", "zero_point_term_to_add_eV": {"r²SCAN+rVV10": 0.04}}, {"quantity": "desorption energy of what leaves", "definition": "The energy of the products apart less that of the path's end. It includes the surface's relaxation afterwards, and no barrier to it was searched for.", "eV": {"r²SCAN+rVV10": 0.12, "CCSD(T) on a cluster": 0.11, "HSE06-D3(BJ)": 0.11, "rev-vdW-DF2": 0.05, "RPBE": -0.63, "ωB97M-V": 0.14}, "agreement": "The slab's 4 methods with dispersion agree on the sign, and span 0.09 eV, or 75% of r²SCAN+rVV10's value. RPBE, without dispersion, has the opposite sign to r²SCAN+rVV10.", "zero_point_term_to_add_eV": {"r²SCAN+rVV10": -0.06}}], "rate_constants": {"about": "log₁₀ of rates in s⁻¹ over one saddle at one site, by harmonic transition-state theory. Each takes its method's energies, and r²SCAN+rVV10's quantum vibrations of the atoms that the zero-point terms cover, with those under 50 cm⁻¹ raised to that. The spread is that of the methods with dispersion. It isn't the whole error, since tunnelling, other paths, anharmonic motion and the other atoms' entropy are left out. None is given where a barrier is too low for the theory, or from a molecule that the method binds by under 3kT. They haven't been checked against measurements, and aren't rates of growth or etching.", "tables": [{"of": "From the gas over the saddle. It's for a free site and an ideal gas at 1 Torr, and holds while adsorbed molecules mostly desorb again. None is given where they would mostly fill the site.", "rates": [{"celsius": 300, "log10_per_second": {"r²SCAN+rVV10": -8.6, "CCSD(T) on a cluster": -10.1, "HSE06-D3(BJ)": -8.2, "rev-vdW-DF2": -7.6, "RPBE": -15.3, "ωB97M-V": -9.8}, "spread_in_decades": 2.5}, {"celsius": 400, "log10_per_second": {"r²SCAN+rVV10": -6.8, "CCSD(T) on a cluster": -8.1, "HSE06-D3(BJ)": -6.5, "rev-vdW-DF2": -6.0, "RPBE": -12.5, "ωB97M-V": -7.9}, "spread_in_decades": 2.1}, {"celsius": 500, "log10_per_second": {"r²SCAN+rVV10": -5.5, "CCSD(T) on a cluster": -6.6, "HSE06-D3(BJ)": -5.2, "rev-vdW-DF2": -4.8, "RPBE": -10.4, "ωB97M-V": -6.4}, "spread_in_decades": 1.8}]}, {"of": "From the path's start over the saddle. The molecule can desorb instead, so this doesn't rank gases by how readily they react.", "rates": [{"celsius": 300, "log10_per_second": {"r²SCAN+rVV10": null, "CCSD(T) on a cluster": -1.9, "HSE06-D3(BJ)": -0.1, "rev-vdW-DF2": null, "RPBE": null, "ωB97M-V": -1.8}}, {"celsius": 400, "log10_per_second": {"r²SCAN+rVV10": null, "CCSD(T) on a cluster": 0.2, "HSE06-D3(BJ)": 1.8, "rev-vdW-DF2": null, "RPBE": null, "ωB97M-V": 0.3}}]}]}, "states": {"about": "All of these are r²SCAN+rVV10's, unless a key names another method. An atom's number is its place in the cell, and a bonded neighbour is any atom within about 1.3 times the sum of the covalent radii, which at a saddle can be a mere contact. Energies count from the surface before the step, with any arriving gas far away. An imaginary wavenumber is from DFT's curvature along a direction that the optimiser's model gave, so its size is a lower limit. Stiff vibrations are the harmonic ones above 1300 cm⁻¹, of the atoms around the reacting bonds alone. Bader's charges are left out where their basins were doubtful, and on a slab with covalent bonds between like atoms, where their signs can mislead. Löwdin's are on another scale, and are too positive by the electrons that their orbitals miss, as their mean shows. A slab's gap and edges are those of the whole thin slab at its k-points, surface states and underside included, so they aren't the material's own. Those points omit Γ, so they can overstate even the slab's gap, and serve only to compare states. Where a molecule has no bound empty level, its LUMO is a state of its box. The dipole is the whole cell's, and is positive where its positive end is on top.", "in_order": [{"state": "the surface before the step", "is": "a minimum", "lengths_Å": {"Sn11–Cl159": 2.33}, "bonded_neighbours_Å": {"Sn11": "Cl159 2.33, Ge23 2.62, Ge27 2.62, Ge12 2.69", "Cl159": "Sn11 2.33"}, "loewdin_charges_e": {"Sn11": 0.58, "Cl159": -0.26, "mean of all atoms": 0.03}, "gap_eV": {"r²SCAN+rVV10": 1.75, "HSE06-D3(BJ)": 2.15}, "band_edges_from_the_vacuum_eV": {"r²SCAN+rVV10": {"highest_filled": -6.61, "lowest_empty": -4.86}, "HSE06-D3(BJ)": {"highest_filled": -6.87, "lowest_empty": -4.72}}, "dipole_e_Å": -2.07}, {"state": "the arriving gas", "is": "a molecule of GeH₄", "lengths_Å": {"Ge161–H162": 1.52}, "stiff_vibrations_per_cm": [2165, 2175, 2176, 2176], "bonded_neighbours_Å": {"Ge161": "H162 1.52, H165 1.52, H164 1.52, H163 1.52", "H162": "Ge161 1.52"}, "loewdin_charges_e": {"Ge161": 0.39, "H162": -0.04, "mean of all atoms": 0.04}, "homo_lumo_gap_eV": {"r²SCAN+rVV10": 8.5, "HSE06-D3(BJ)": 8.66}}, {"state": "the path's start", "is": "a minimum", "energy_eV": -0.17, "lengths_Å": {"Ge161–Sn11": 4.36, "H162–Cl159": 3.15, "Ge161–H162": 1.53, "Sn11–Cl159": 2.33}, "stiff_vibrations_per_cm": [2113, 2166, 2177, 2181], "bonded_neighbours_Å": {"Sn11": "Cl159 2.33, Ge23 2.62, Ge27 2.62, Ge12 2.71", "Cl159": "Sn11 2.33", "Ge161": "H164 1.52, H165 1.52, H163 1.52, H162 1.53", "H162": "Ge161 1.53"}, "loewdin_charges_e": {"Sn11": 0.57, "Cl159": -0.26, "Ge161": 0.38, "H162": -0.1, "mean of all atoms": 0.03}, "gap_eV": {"r²SCAN+rVV10": 1.74, "HSE06-D3(BJ)": 2.15}, "dipole_e_Å": -1.99}, {"state": "the saddle", "is": "a saddle", "energy_eV": 1.31, "lengths_Å": {"Ge161–Sn11": 2.96, "H162–Cl159": 1.94, "Ge161–H162": 1.72, "Sn11–Cl159": 3.29}, "angles_deg": {"H162–Ge161–Sn11": 41, "Cl159–Sn11–Ge161": 67, "Ge161–H162–Cl159": 143, "Sn11–Cl159–H162": 34}, "imaginary_wavenumber_per_cm": 435, "stiff_vibrations_per_cm": [1329, 2154, 2190, 2214], "bonded_neighbours_Å": {"Sn11": "H162 2.01, Ge23 2.58, Ge27 2.60, Ge12 2.68, Ge161 2.96", "Cl159": "none", "Ge161": "H164 1.51, H165 1.51, H163 1.52, H162 1.72, Sn11 2.96", "H162": "Ge161 1.72, Sn11 2.01"}, "loewdin_charges_e": {"Sn11": 0.45, "Cl159": -0.47, "Ge161": 0.43, "H162": 0.05, "mean of all atoms": 0.03}, "gap_eV": {"r²SCAN+rVV10": 1.68, "HSE06-D3(BJ)": 2.08}, "dipole_e_Å": -1.6}, {"state": "the path's end", "is": "a minimum", "energy_eV": -0.08, "lengths_Å": {"Ge161–Sn11": 2.61, "H162–Cl159": 1.31, "Ge161–H162": 3.68, "Sn11–Cl159": 3.58}, "stiff_vibrations_per_cm": [2147, 2176, 2180, 2469], "bonded_neighbours_Å": {"Sn11": "Ge161 2.61, Ge27 2.63, Ge23 2.63, Ge12 2.68", "Cl159": "H162 1.31", "Ge161": "H164 1.52, H165 1.52, H163 1.52, Sn11 2.61", "H162": "Cl159 1.31"}, "loewdin_charges_e": {"Sn11": 0.29, "Cl159": -0.19, "Ge161": 0.28, "H162": 0.23, "mean of all atoms": 0.03}, "gap_eV": {"r²SCAN+rVV10": 1.75, "HSE06-D3(BJ)": 2.16}, "dipole_e_Å": -1.72}, {"state": "the surface after the step", "is": "a minimum", "lengths_Å": {"Ge161–Sn11": 2.61}, "stiff_vibrations_per_cm": [2155, 2180, 2192], "bonded_neighbours_Å": {"Sn11": "Ge161 2.61, Ge27 2.63, Ge23 2.63, Ge12 2.69", "Ge161": "H164 1.52, H165 1.52, H163 1.52, Sn11 2.61"}, "loewdin_charges_e": {"Sn11": 0.27, "Ge161": 0.29, "mean of all atoms": 0.03}, "gap_eV": {"r²SCAN+rVV10": 1.75, "HSE06-D3(BJ)": 2.15}, "band_edges_from_the_vacuum_eV": {"r²SCAN+rVV10": {"highest_filled": -6.39, "lowest_empty": -4.64}, "HSE06-D3(BJ)": {"highest_filled": -6.64, "lowest_empty": -4.49}}, "dipole_e_Å": -1.74}, {"state": "the leaving gas", "is": "a molecule of HCl", "lengths_Å": {"H162–Cl159": 1.28}, "stiff_vibrations_per_cm": [2971], "bonded_neighbours_Å": {"Cl159": "H162 1.28", "H162": "Cl159 1.28"}, "loewdin_charges_e": {"Cl159": -0.19, "H162": 0.28, "mean of all atoms": 0.05}, "homo_lumo_gap_eV": {"r²SCAN+rVV10": 7.77, "HSE06-D3(BJ)": 8.29}}]}, "structures": {"about": "Positions in Å of the reacting groups and the atoms that hold them, with the vacuum along +z. The slab is periodic in its plane, so two bonded atoms may be printed a cell apart. The minima and saddles are r²SCAN+rVV10's.", "the path's start": "Sn11 8.71 7.99 15.57; Ge12 11.42 7.99 15.41; Ge23 8.07 5.94 14.07; Ge27 8.07 10.06 14.11; Cl159 7.61 7.82 17.62; Ge161 10.14 9.56 19.38; H162 10.11 9.73 17.86; H163 11.33 10.32 19.93; H164 8.85 10.11 19.96; H165 10.27 8.08 19.71", "the saddle": "Sn11 8.76 8.00 15.42; Ge12 11.45 8.00 15.38; Ge23 8.06 5.91 14.09; Ge27 8.04 10.09 14.05; Cl159 6.01 6.43 16.32; Ge161 8.23 8.18 18.33; H162 7.52 7.50 16.92; H163 9.45 9.08 18.25; H164 6.98 8.93 18.74; H165 8.50 6.88 19.04", "the path's end": "Sn11 8.71 8.04 15.71; Ge12 11.37 8.01 15.36; Ge23 8.10 5.99 14.18; Ge27 8.09 10.01 14.09; Cl159 6.08 6.03 17.07; Ge161 8.40 8.33 18.29; H162 5.14 6.92 17.29; H163 9.43 9.36 18.71; H164 6.98 8.81 18.56; H165 8.67 6.97 18.92"}, "run_times": ["relaxations with the learned potential PET-MAD and D3(BJ) (160 atoms): 30 s on 8 vCPUs (AMD EPYC).", "search for the step's paths with the learned potential PET-MAD and D3(BJ) (165 atoms): 984 s on 16 vCPUs (Intel Xeon).", "r²SCAN+rVV10 relaxation in our DFT code, with the learned potential PET-MAD choosing the steps, 3 runs (160 to 165 atoms): 163 to 215 s each on 16 vCPUs (AMD EPYC).", "r²SCAN+rVV10 single point in our DFT code, with a search for lower electronic states, 6 runs (160 to 165 atoms): 282 to 1,038 s each on 16 vCPUs (AMD EPYC, AMD EPYC 9755, Intel Xeon, Intel Xeon Platinum 8259CL).", "r²SCAN+rVV10 relaxation of a molecule in our DFT code, with the learned potential PET-MAD choosing the steps, 2 runs (2 to 5 atoms): 18 to 22 s each on 8 vCPUs (AMD EPYC, Intel Xeon).", "r²SCAN+rVV10 single point of a molecule in our DFT code, with a search for lower electronic states, 2 runs (2 to 5 atoms): 17 to 19 s each on 8 vCPUs (AMD EPYC, AMD EPYC 9755).", "r²SCAN+rVV10 search for saddles and their ends in our DFT code, with the learned potential PET-MAD choosing the steps (165 atoms): 1,821 s on 16 vCPUs (AMD EPYC).", "rev-vdW-DF2 single point of a molecule in our DFT code, with a search for lower electronic states, 2 runs (2 to 5 atoms): 11 to 15 s each on 8 vCPUs (AMD EPYC, AMD EPYC 9755).", "RPBE single point of a molecule in our DFT code, with a search for lower electronic states, 2 runs (2 to 5 atoms): 6 to 10 s each on 8 vCPUs (AMD EPYC, Intel Xeon).", "HSE06-D3(BJ) single point of a molecule in our DFT code, with a search for lower electronic states, 2 runs (2 to 5 atoms): 16 to 18 s each on 8 vCPUs (AMD EPYC, Intel Xeon).", "ωB97M-V single point of a molecule in our DFT code, with a search for lower electronic states, 2 runs (2 to 5 atoms): 36 to 48 s each on 8 vCPUs (AMD EPYC, AMD EPYC 9755).", "rev-vdW-DF2 single point in our DFT code, with a search for lower electronic states (160 atoms): 291 s on 16 vCPUs (Intel Xeon 6975P-C).", "RPBE single point in our DFT code, with a search for lower electronic states (160 atoms): 544 s on 16 vCPUs (Intel Xeon).", "HSE06-D3(BJ) single point in our DFT code, with a search for lower electronic states (160 atoms): 42 s on one H100.", "ωB97M-V single point in our DFT code, with a search for lower electronic states (160 atoms): 130 s on one H100.", "rev-vdW-DF2 single points on 4 structures in our DFT code, with a search for lower electronic states (165 atoms): 711 s on 16 vCPUs (AMD EPYC).", "RPBE single points on 4 structures in our DFT code, with a search for lower electronic states (165 atoms): 656 s on 16 vCPUs (AMD EPYC).", "HSE06-D3(BJ) single points on 4 structures in our DFT code, with a search for lower electronic states (165 atoms): 185 s on one H100.", "ωB97M-V single points on 4 structures in our DFT code, with a search for lower electronic states (165 atoms): 542 s on one H100.", "r²SCAN+rVV10 force constants by finite differences in our DFT code, 5 runs (160 to 165 atoms): 1,646 to 5,467 s each on 16 vCPUs (AMD EPYC, Intel Xeon).", "r²SCAN+rVV10 force constants by finite differences in our DFT code, 2 runs (2 to 5 atoms): 34 to 53 s each on 8 vCPUs (AMD EPYC, AMD EPYC 9755).", "single points of a molecule or a capped cluster in HSE06-D3(BJ), ωB97M-V, r²SCAN+rVV10, in a triple-zeta basis, in our DFT code, 7 runs (2 to 19 atoms): 4 to 32 s each on 8 vCPUs (AMD EPYC, Intel Xeon).", "CCSD(T) of a molecule or a capped cluster in a triple-zeta basis, with MP2 in a quadruple-zeta one, in our DFT code, 2 runs (14 to 17 atoms): 95 to 151 s each on 16 vCPUs (AMD EPYC, Intel Xeon).", "CCSD(T) of a molecule or a capped cluster in a triple-zeta basis, with MP2 in a quadruple-zeta one, in our DFT code, 2 runs (2 to 5 atoms): 4 to 5 s each on 8 vCPUs (AMD EPYC, Intel Xeon).", "CCSD(T) of a molecule or a capped cluster in a triple-zeta basis, with MP2 in a quadruple-zeta one, in our DFT code, 3 runs (19 atoms): 44 to 102 s each on 32 vCPUs (AMD EPYC, Intel Xeon)."]}